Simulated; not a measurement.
{"formula": "YPd5As", "space_group": "P4/mmm", "property": "Bader charges", "method": {"name": "r²SCAN, with Bader's analysis of the density", "program": "our DFT code", "known_error": "In our tests on over 100 crystals, our DFT code's and VASP's mean charges of an element differed by 0.01 e in the median, and by about 0.3 e at most, in perchlorates, where our DFT code's match a calculation with all the electrons."}, "notes": ["Sites are numbered by element in the order of the structure's list, and are given only where an element's atoms differ by 0.05 e or more.", "A Bader charge is not an oxidation state: in a salt it's usually smaller, and in an alloy it also counts how the atoms share the space.", "Our own script averages the atoms' charges, and gives any maximum of the density on a bond between two like atoms of a non-metal or metalloid to those atoms.", "Electrons between the atoms, as in an electride, count as an atom's unless the density has a maximum there."], "structure": {"cell": {"a": 4.08, "c": 7.109}, "sites": [["Y", "1a", 0, 0, 0], ["Pd", "1c", 0.5, 0.5, 0], ["Pd", "4i", 0, 0.5, 0.2924], ["As", "1d", 0.5, 0.5, 0.5]], "relaxed_in": "r²SCAN", "starting_structure": "a calculated one from the Alexandria database"}, "values": {"mean_charges_e": {"Y": 1.75, "Pd": -0.38, "As": 0.12}, "charges_of_unlike_sites_e": {"Pd1": -0.58, "Pd2": -0.32}, "mean_basin_volumes_Å3": {"Y": 13.1, "Pd": 18.1, "As": 14.7}}, "ground_state": {"method": "r²SCAN", "program": "our DFT code", "energy_above_hull_meV_per_atom": 0, "magnetic_order": "none"}, "run_times": {"this_property": ["Our DFT code, r²SCAN single point with Bader charges (7 atoms, 720 k-points): 18 s on 4 vCPUs (AMD EPYC)."]}}